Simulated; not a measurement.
{"material": "amorphous Si₀.₉Hf₀.₁O₂ on monolayer MoTe₂", "family": "amorphous insulators on monolayer channels", "design": {"channel": "MoTe2", "host": "Si", "guest": "Hf", "share": 0.1, "nitrogen": 0}, "what": "one periodic stack of amorphous Si₀.₉Hf₀.₁O₂ and monolayer MoTe₂, with two interfaces", "formula": "Hf5Mo12H8O108Si47Te24", "method": "A stack is periodic, with one perfect trigonal prismatic sheet of 12 formula units between the two faces of a film of the insulator. The film was melted and quenched alone by the learned potential PET-MAD, with every mass set to 25 u, and four hydrogens on each face, which extra anions balance (two H₂O in an oxide). Restraints kept it within 21 Å, the anions apart, and each hydrogen on an anion near its face. That potential, with D3's dispersion, laid the sheet on the film and set the stack's height. Then r²SCAN+rVV10 relaxed its atoms for up to about eight steps at Γ, and r²SCAN at one other k-point lined up the sheet and the film's middle by the potentials at their atoms. The insulator's edges are medians over 6 cells of the glass alone, which PET-MAD quenched and r²SCAN relaxed. They are from PBE0 with 1/ε∞ of exact exchange, in one snapshot of PET-MAD's zero-point and 300 K vibrations. The sheet is cut from the 2H crystal, as r²SCAN+rVV10 relaxes that. Its edges are the free sheet's in HSE06, each moved as spin–orbit coupling moves r²SCAN's. The code is our DFT code, but for the crystal, the spin–orbit shifts and the glass's ε∞, which are VASP's.", "check_against_measurements": {"summary": "This method failed its check, against 20 barriers for holes by photoemission on MoS₂ and WS₂ of one or more layers. A change of insulator was 1.31 eV off (root mean square), where 0.5 was allowed and predicting no change gives 1.28. The values were 1.0 eV off, and the worst, one each of TiO₂ and ZnO, 2.5 eV. Three changes of channel on silica were 0.95 eV off, against 0.57. Six conduction edges by internal photoemission were from 0.4 eV too low to 1.4 eV too high. These figures are from before hydrogen was tethered to the anions in the melt. The channel's gap, which the barrier for electrons subtracts, is unchecked, as are the density, the permittivity and the bonds.", "properties": {}}, "caveats": ["The barriers rest on the dipoles of the film's faces, which the potential and the assumed amount of hydrogen set, and the standard errors leave that out. The potential feels no long-range field, and nothing keeps a film unpolarised. So a stack's barriers are for the film's middle, between faces whose own can differ by 2 eV. An insulator that is grown on a sheet may meet it quite differently, and its screening of the sheet's gap isn't included.", "A stack has a gap if r²SCAN gives it over 0.3 eV at its one k-point. The others are averaged in, and the mean is unsound if they are the majority.", "By our own rule, a cell is partly crystallised if its cations' strongest Bragg peak is over half a perfect crystal's. Glassy ones have 0.15 to 0.4 of it, and some lie between.", "The hybrid's gaps of these glasses can miss those of real films by about 2 eV either way. Silica's is 9.9 eV against a measured 8.9 (Afanas'ev and Stesmans, 2000).", "The quick quench leaves defects in some films, such as molecules of water, or silicon with under four anions."], "against_photoemission": "This very pair wasn't compared. In the check's SiO₂ on multilayer MoTe₂, the insulator's conduction edge over the channel's valence edge is 0.28 eV below one group's measured value. This design may miss by another amount.", "this_stack": {"electron_barrier_ev": 2.029, "hole_barrier_ev": 5.73, "r2scan_gap_at_one_k_point_ev": 1.523}, "mean_of_all_stacks": {"electron_barrier_ev": 2.294, "hole_barrier_ev": 5.465, "percent_with_a_gap": 100.0}, "partly_crystallised": false, "strongest_bragg_peak_of_the_cations": 0.3, "closest_pair_across_without_hydrogen": {"atoms": "Te–O", "angstrom": 3.19}, "hydrogens_on_no_anion": 0, "quench_ps": 13.8, "structure_from_learned_potential": {"lattice_angstrom": [[12.271, 0.0, 0.0], [-6.135, 10.627, 0.0], [0.0, 0.0, 28.68]], "sites_fractional": [["Mo", 0.1575, 0.6756, 0.0561], ["Te", 0.8233, 0.3419, 0.9938], ["Te", 0.8243, 0.3415, 0.1196], ["Mo", 0.3241, 0.0092, 0.0562], ["Te", 0.9887, 0.673, 0.9945], ["Te", 0.9912, 0.6755, 0.1191], ["Mo", 0.1577, 0.176, 0.0562], ["Te", 0.825, 0.8418, 0.994], ["Te", 0.8232, 0.8425, 0.1182], ["Mo", 0.3237, 0.5082, 0.0552], ["Te", 0.9913, 0.1756, 0.9931], ["Te", 0.9902, 0.1748, 0.1185], ["Mo", 0.4908, 0.8431, 0.0552], ["Te", 0.1566, 0.5085, 0.9931], ["Te", 0.1583, 0.5088, 0.1183], ["Mo", 0.4911, 0.343, 0.0565], ["Te", 0.1572, 0.0089, 0.9939], ["Te", 0.1572, 0.0093, 0.1187], ["Mo", 0.6583, 0.6751, 0.0556], ["Te", 0.3245, 0.341, 0.9932], ["Te", 0.3242, 0.3432, 0.1188], ["Mo", 0.8238, 0.009, 0.0556], ["Te", 0.4913, 0.6755, 0.9929], ["Te", 0.4916, 0.676, 0.1165], ["Mo", 0.6573, 0.1758, 0.0567], ["Te", 0.3229, 0.8426, 0.9929], ["Te", 0.3248, 0.8419, 0.1184], ["Mo", 0.8233, 0.5078, 0.0571], ["Te", 0.491, 0.1763, 0.994], ["Te", 0.4902, 0.1759, 0.119], ["Mo", 0.991, 0.8419, 0.0565], ["Te", 0.658, 0.5075, 0.9936], ["Te", 0.6572, 0.5099, 0.1194], ["Mo", 0.9906, 0.342, 0.0561], ["Te", 0.6574, 0.0105, 0.9932], ["Te", 0.6568, 0.0076, 0.1184], ["O", 0.7791, 0.6971, 0.6824], ["Si", 0.7693, 0.6529, 0.8169], ["Si", 0.6403, 0.3274, 0.7105], ["O", 0.0611, 0.9017, 0.816], ["O", 0.3624, 0.395, 0.5442], ["Si", 0.0423, 0.0646, 0.4435], ["O", 0.6917, 0.8764, 0.8944], ["Si", 0.7511, 0.2371, 0.3416], ["O", 0.3634, 0.3865, 0.341], ["O", 0.5737, 0.4372, 0.2933], ["O", 0.7317, 0.4685, 0.6929], ["O", 0.3132, 0.5723, 0.5283], ["O", 0.502, 0.9135, 0.7139], ["Si", 0.5376, 0.1506, 0.5211], ["Si", 0.9948, 0.8278, 0.8641], ["O", 0.2232, 0.7134, 0.5027], ["O", 0.2068, 0.0204, 0.2327], ["O", 0.5529, 0.6367, 0.5482], ["Si", 0.8736, 0.06, 0.6915], ["O", 0.1789, 0.4098, 0.7471], ["O", 0.5646, 0.2453, 0.6649], ["O", 0.4353, 0.5046, 0.4236], ["O", 0.739, 0.1388, 0.4423], ["O", 0.4913, 0.348, 0.4705], ["O", 0.3583, 0.05, 0.7992], ["O", 0.8262, 0.165, 0.3591], ["Si", 0.1188, 0.7118, 0.3704], ["O", 0.9946, 0.9897, 0.5751], ["O", 0.4976, 0.1545, 0.5746], ["Hf", 0.5999, 0.5061, 0.4389], ["O", 0.3604, 0.6047, 0.6943], ["O", 0.0813, 0.8186, 0.3549], ["Si", 0.1517, 0.9657, 0.3688], ["Si", 0.5944, 0.1845, 0.6193], ["O", 0.5051, 0.2717, 0.8414], ["O", 0.5062, 0.6638, 0.2965], ["Si", 0.9904, 0.2654, 0.5347], ["Si", 0.4038, 0.5374, 0.5571], ["O", 0.4881, 0.8466, 0.3306], ["O", 0.094, 0.3068, 0.8565], ["O", 0.7752, 0.8858, 0.2559], ["O", 0.9473, 0.1113, 0.4243], ["Si", 0.8804, 0.4624, 0.334], ["O", 0.6593, 0.8144, 0.7276], ["O", 0.6416, 0.519, 0.8274], ["O", 0.1744, 0.9343, 0.715], ["O", 0.5729, 0.7396, 0.3853], ["Si", 0.3489, 0.0041, 0.4462], ["Si", 0.1276, 0.7482, 0.4764], ["O", 0.7319, 0.6846, 0.3001], ["O", 0.9005, 0.1142, 0.5301], ["Si", 0.8515, 0.6088, 0.5124], ["Si", 0.1637, 0.6566, 0.8036], ["O", 0.0673, 0.2969, 0.5826], ["Si", 0.2155, 0.4862, 0.6984], ["O", 0.6021, 0.1371, 0.8112], ["O", 0.0611, 0.9843, 0.4032], ["O", 0.1616, 0.1711, 0.6278], ["O", 0.641, 0.6986, 0.468], ["O", 0.7333, 0.2845, 0.5988], ["O", 0.3, 0.0209, 0.3941], ["O", 0.8065, 0.6387, 0.7647], ["Si", 0.1097, 0.3843, 0.4416], ["O", 0.8417, 0.7262, 0.2165], ["O", 0.634, 0.9041, 0.4526], ["O", 0.6035, 0.1315, 0.3397], ["Si", 0.6878, 0.7247, 0.5253], ["Si", 0.7312, 0.25, 0.789], ["O", 0.1904, 0.3837, 0.6591], ["Si", 0.5591, 0.7556, 0.44], ["Si", 0.4718, 0.7117, 0.3432], ["O", 0.7873, 0.3635, 0.3752], ["O", 0.2688, 0.7892, 0.3627], ["O", 0.1751, 0.7239, 0.7501], ["O", 0.7432, 0.3768, 0.8124], ["Si", 0.6367, 0.9347, 0.7302], ["Si", 0.0975, 0.2572, 0.6324], ["Si", 0.9052, 0.9846, 0.5329], ["O", 0.9663, 0.1779, 0.6609], ["O", 0.3621, 0.9703, 0.6603], ["Si", 0.2821, 0.0796, 0.2815], ["O", 0.8859, 0.6828, 0.8515], ["O", 0.683, 0.9897, 0.7821], ["O", 0.3849, 0.5638, 0.6103], ["Si", 0.6114, 0.3819, 0.8089], ["O", 0.3938, 0.4497, 0.2509], ["Si", 0.87, 0.1827, 0.4126], ["Si", 0.3339, 0.4608, 0.3821], ["O", 0.5976, 0.7256, 0.6476], ["O", 0.1822, 0.0528, 0.3235], ["O", 0.0018, 0.7093, 0.506], ["Si", 0.8198, 0.6102, 0.711], ["Si", 0.4223, 0.3742, 0.2919], ["O", 0.0264, 0.5729, 0.3458], ["O", 0.7876, 0.6817, 0.5384], ["Si", 0.1001, 0.6588, 0.6997], ["Si", 0.211, 0.9088, 0.6636], ["O", 0.3616, 0.0116, 0.2946], ["O", 0.3406, 0.5882, 0.3601], ["O", 0.0277, 0.526, 0.8028], ["O", 0.7348, 0.0441, 0.6949], ["Hf", 0.4319, 0.9637, 0.3468], ["O", 0.4319, 0.7973, 0.6352], ["O", 0.5651, 0.0365, 0.5091], ["O", 0.199, 0.7828, 0.8316], ["O", 0.1168, 0.5389, 0.6913], ["O", 0.0943, 0.3197, 0.493], ["O", 0.6677, 0.2799, 0.5115], ["Si", 0.2864, 0.6336, 0.4844], ["O", 0.7582, 0.8726, 0.5376], ["O", 0.1592, 0.9565, 0.6219], ["Hf", 0.1094, 0.4193, 0.8067], ["O", 0.6055, 0.6592, 0.2199], ["O", 0.7697, 0.5543, 0.4661], ["O", 0.8437, 0.3376, 0.2997], ["Si", 0.4692, 0.6017, 0.2456], ["Si", 0.803, 0.8912, 0.8598], ["O", 0.9198, 0.893, 0.8874], ["O", 0.0935, 0.8319, 0.9023], ["Si", 0.6081, 0.0185, 0.4576], ["O", 0.582, 0.0502, 0.6324], ["Si", 0.7871, 0.349, 0.5476], ["O", 0.9184, 0.0835, 0.747], ["O", 0.2407, 0.1182, 0.5507], ["O", 0.0848, 0.6863, 0.4257], ["O", 0.4477, 0.061, 0.8851], ["Si", 0.7391, 0.7405, 0.2487], ["O", 0.364, 0.2304, 0.2758], ["O", 0.3802, 0.6419, 0.2169], ["O", 0.1937, 0.3637, 0.4025], ["O", 0.2224, 0.901, 0.471], ["O", 0.5626, 0.3438, 0.7545], ["O", 0.1828, 0.1708, 0.4593], ["O", 0.8511, 0.2259, 0.798], ["Si", 0.1414, 0.0587, 0.5924], ["Si", 0.7213, 0.789, 0.6809], ["O", 0.745, 0.7717, 0.8238], ["O", 0.1615, 0.7587, 0.6581], ["Hf", 0.1995, 0.9057, 0.781], ["Si", 0.4686, 0.9308, 0.6594], ["Si", 0.6942, 0.5474, 0.321], ["O", 0.4195, 0.7158, 0.4577], ["O", 0.819, 0.5391, 0.3113], ["O", 0.9675, 0.3301, 0.4236], ["O", 0.4731, 0.99, 0.4273], ["O", 0.9014, 0.3272, 0.5327], ["O", 0.9647, 0.9667, 0.4852], ["Si", 0.833, 0.083, 0.7907], ["Hf", 0.326, 0.252, 0.503], ["O", 0.2504, 0.5951, 0.8165], ["O", 0.8458, 0.9261, 0.6692], ["Si", 0.4752, 0.1268, 0.834], ["O", 0.8662, 0.0312, 0.8368], ["O", 0.9599, 0.6344, 0.7046], ["O", 0.1836, 0.5334, 0.4493], ["O", 0.7159, 0.2615, 0.7331], ["O", 0.8385, 0.4979, 0.5473], ["O", 0.4157, 0.1182, 0.4855], ["Si", 0.446, 0.6747, 0.648], ["O", 0.6554, 0.5292, 0.3748], ["H", 0.293, 0.5987, 0.2259], ["H", 0.9239, 0.7623, 0.2303], ["H", 0.2309, 0.9661, 0.2173], ["H", 0.7679, 0.9303, 0.2296], ["H", 0.6212, 0.7926, 0.8978], ["H", 0.0576, 0.2316, 0.8748], ["H", 0.4245, 0.9737, 0.8856], ["H", 0.1506, 0.8088, 0.8874]]}, "structure_after_r2scan": {"lattice_angstrom": [[12.271, 0.0, 0.0], [-6.135, 10.627, 0.0], [0.0, 0.0, 28.68]], "sites_fractional": [["Mo", 0.1606, 0.6982, 0.0524], ["Te", 0.8263, 0.3663, 0.9905], ["Te", 0.8268, 0.3646, 0.1161], ["Mo", 0.3264, 0.0326, 0.0521], ["Te", 0.9905, 0.6968, 0.9913], ["Te", 0.9953, 0.6981, 0.1159], ["Mo", 0.1604, 0.1985, 0.0528], ["Te", 0.8293, 0.8657, 0.9925], ["Te", 0.8271, 0.8673, 0.1151], ["Mo", 0.3253, 0.5318, 0.0522], ["Te", 0.9934, 0.1995, 0.9903], ["Te", 0.9935, 0.1997, 0.1152], ["Mo", 0.4949, 0.8682, 0.0517], ["Te", 0.1596, 0.5324, 0.9892], ["Te", 0.1607, 0.5328, 0.1155], ["Mo", 0.4937, 0.3668, 0.0527], ["Te", 0.1593, 0.0317, 0.9896], ["Te", 0.1626, 0.0339, 0.1156], ["Mo", 0.6608, 0.697, 0.0533], ["Te", 0.3263, 0.3648, 0.9899], ["Te", 0.3267, 0.3668, 0.1154], ["Mo", 0.8252, 0.0336, 0.0528], ["Te", 0.4948, 0.6987, 0.9905], ["Te", 0.4938, 0.7005, 0.1141], ["Mo", 0.6605, 0.1984, 0.053], ["Te", 0.3257, 0.8653, 0.9893], ["Te", 0.3278, 0.8663, 0.1147], ["Mo", 0.8248, 0.5309, 0.0539], ["Te", 0.4944, 0.2004, 0.9901], ["Te", 0.493, 0.199, 0.1151], ["Mo", 0.9963, 0.8666, 0.0539], ["Te", 0.6611, 0.5321, 0.9899], ["Te", 0.6582, 0.5302, 0.1164], ["Mo", 0.9943, 0.3673, 0.0527], ["Te", 0.661, 0.0346, 0.9891], ["Te", 0.659, 0.0317, 0.1158], ["O", 0.7879, 0.6838, 0.6816], ["Si", 0.7639, 0.6394, 0.8177], ["Si", 0.6358, 0.3152, 0.7118], ["O", 0.0458, 0.8743, 0.8088], ["O", 0.3682, 0.3987, 0.5349], ["Si", 0.0321, 0.0447, 0.4439], ["O", 0.6943, 0.8635, 0.8972], ["Si", 0.7421, 0.2302, 0.347], ["O", 0.3773, 0.3953, 0.3505], ["O", 0.578, 0.4348, 0.2989], ["O", 0.739, 0.4535, 0.694], ["O", 0.2882, 0.559, 0.5341], ["O", 0.4958, 0.8907, 0.7101], ["Si", 0.5327, 0.1439, 0.5227], ["Si", 0.9933, 0.8113, 0.8601], ["O", 0.203, 0.7057, 0.5093], ["O", 0.1922, 0.031, 0.2396], ["O", 0.5359, 0.6487, 0.5431], ["Si", 0.8696, 0.0448, 0.6934], ["O", 0.223, 0.4298, 0.7516], ["O", 0.5584, 0.2358, 0.6658], ["O", 0.452, 0.5491, 0.4248], ["O", 0.7292, 0.1078, 0.4464], ["O", 0.4722, 0.3437, 0.4566], ["O", 0.3409, 0.0688, 0.7924], ["O", 0.8123, 0.152, 0.3625], ["Si", 0.1174, 0.7037, 0.3757], ["O", 0.9916, 0.9841, 0.5779], ["O", 0.4923, 0.1494, 0.576], ["Hf", 0.6049, 0.5102, 0.4376], ["O", 0.3738, 0.6028, 0.6911], ["O", 0.0832, 0.8077, 0.354], ["Si", 0.1436, 0.9512, 0.3713], ["Si", 0.5897, 0.1766, 0.6203], ["O", 0.4925, 0.2671, 0.8417], ["O", 0.5132, 0.6662, 0.2983], ["Si", 0.9873, 0.2577, 0.5388], ["Si", 0.3951, 0.5323, 0.5542], ["O", 0.4651, 0.8407, 0.3205], ["O", 0.2362, 0.3947, 0.8651], ["O", 0.7839, 0.8754, 0.2444], ["O", 0.9346, 0.0845, 0.4225], ["Si", 0.8774, 0.4557, 0.3412], ["O", 0.6561, 0.793, 0.7255], ["O", 0.6352, 0.5082, 0.8288], ["O", 0.1725, 0.9316, 0.7072], ["O", 0.5545, 0.7624, 0.3853], ["Si", 0.3436, 0.9966, 0.4489], ["Si", 0.1157, 0.7484, 0.4814], ["O", 0.7413, 0.684, 0.2948], ["O", 0.8959, 0.1072, 0.5337], ["Si", 0.84, 0.6012, 0.5147], ["Si", 0.235, 0.7036, 0.799], ["O", 0.0647, 0.2902, 0.5868], ["Si", 0.2308, 0.4862, 0.7001], ["O", 0.572, 0.1166, 0.8115], ["O", 0.0473, 0.9523, 0.4083], ["O", 0.1625, 0.1633, 0.6292], ["O", 0.6391, 0.6916, 0.4662], ["O", 0.7285, 0.2779, 0.5999], ["O", 0.2919, 0.0107, 0.3973], ["O", 0.7943, 0.621, 0.7649], ["Si", 0.1018, 0.3748, 0.4467], ["O", 0.8264, 0.6955, 0.2078], ["O", 0.6005, 0.8684, 0.4627], ["O", 0.5938, 0.1267, 0.3449], ["Si", 0.6767, 0.7211, 0.5234], ["Si", 0.7076, 0.2241, 0.7915], ["O", 0.1882, 0.3723, 0.6642], ["Si", 0.5246, 0.721, 0.44], ["Si", 0.4626, 0.7165, 0.3399], ["O", 0.7812, 0.3559, 0.3819], ["O", 0.2685, 0.7813, 0.3721], ["O", 0.1944, 0.7381, 0.7464], ["O", 0.7291, 0.3563, 0.8137], ["Si", 0.6289, 0.9108, 0.7287], ["Si", 0.096, 0.2472, 0.636], ["Si", 0.9015, 0.9781, 0.5359], ["O", 0.9645, 0.1646, 0.6636], ["O", 0.3561, 0.9434, 0.6551], ["Si", 0.2707, 0.0788, 0.2876], ["O", 0.8817, 0.6652, 0.8509], ["O", 0.6677, 0.964, 0.7809], ["O", 0.3899, 0.5443, 0.6098], ["Si", 0.6035, 0.3717, 0.8096], ["O", 0.3914, 0.4444, 0.2591], ["Si", 0.8585, 0.1586, 0.415], ["Si", 0.3392, 0.476, 0.385], ["O", 0.6084, 0.7121, 0.6442], ["O", 0.168, 0.0462, 0.3293], ["O", 0.9876, 0.7116, 0.5096], ["Si", 0.8224, 0.5955, 0.7128], ["Si", 0.4268, 0.375, 0.2998], ["O", 0.0249, 0.5608, 0.3539], ["O", 0.7612, 0.6607, 0.5395], ["Si", 0.1057, 0.6539, 0.7008], ["Si", 0.2073, 0.8949, 0.6577], ["O", 0.3447, 0.0043, 0.3005], ["O", 0.3329, 0.5882, 0.3571], ["O", 0.1242, 0.563, 0.8148], ["O", 0.7273, 0.0205, 0.6932], ["Hf", 0.4234, 0.9575, 0.3489], ["O", 0.4457, 0.7873, 0.6288], ["O", 0.5554, 0.0268, 0.5128], ["O", 0.2497, 0.8243, 0.8252], ["O", 0.1311, 0.5384, 0.6956], ["O", 0.0915, 0.306, 0.4968], ["O", 0.6636, 0.2728, 0.5127], ["Si", 0.2604, 0.6216, 0.4901], ["O", 0.7558, 0.866, 0.5395], ["O", 0.1672, 0.9504, 0.6146], ["Hf", 0.2407, 0.4962, 0.8139], ["O", 0.5968, 0.6425, 0.2202], ["O", 0.7642, 0.5427, 0.4672], ["O", 0.8379, 0.3321, 0.3064], ["Si", 0.4662, 0.5951, 0.2484], ["Si", 0.8017, 0.8765, 0.8614], ["O", 0.9238, 0.8793, 0.885], ["O", 0.1064, 0.8237, 0.8923], ["Si", 0.5936, 0.9933, 0.4625], ["O", 0.5813, 0.0432, 0.6317], ["Si", 0.7837, 0.3423, 0.549], ["O", 0.9062, 0.0688, 0.749], ["O", 0.2333, 0.1228, 0.5478], ["O", 0.0746, 0.6885, 0.4305], ["O", 0.4032, 0.0448, 0.8811], ["Si", 0.739, 0.727, 0.2417], ["O", 0.3644, 0.2288, 0.2876], ["O", 0.375, 0.633, 0.2211], ["O", 0.2081, 0.3788, 0.4113], ["O", 0.2191, 0.8999, 0.4766], ["O", 0.5604, 0.3405, 0.7542], ["O", 0.1734, 0.1581, 0.4549], ["O", 0.8207, 0.1955, 0.8021], ["Si", 0.1415, 0.0554, 0.5913], ["Si", 0.7274, 0.7741, 0.6802], ["O", 0.7413, 0.7581, 0.8246], ["O", 0.1451, 0.7418, 0.6551], ["Hf", 0.1967, 0.912, 0.7742], ["Si", 0.4701, 0.915, 0.6556], ["Si", 0.701, 0.5545, 0.3217], ["O", 0.3876, 0.6951, 0.4603], ["O", 0.8227, 0.5383, 0.3188], ["O", 0.9607, 0.3049, 0.4265], ["O", 0.4646, 0.978, 0.431], ["O", 0.8999, 0.3215, 0.5353], ["O", 0.9621, 0.9592, 0.4889], ["Si", 0.8162, 0.0624, 0.7924], ["Hf", 0.3193, 0.2464, 0.4966], ["O", 0.3543, 0.6796, 0.8004], ["O", 0.8509, 0.9134, 0.6713], ["Si", 0.4489, 0.1197, 0.8322], ["O", 0.8558, 0.013, 0.8373], ["O", 0.9647, 0.6205, 0.7127], ["O", 0.1481, 0.5192, 0.4576], ["O", 0.6985, 0.2381, 0.735], ["O", 0.8335, 0.4912, 0.5485], ["O", 0.4142, 0.1185, 0.4861], ["Si", 0.4574, 0.6644, 0.644], ["O", 0.6634, 0.5572, 0.3752], ["H", 0.2864, 0.5736, 0.2191], ["H", 0.9142, 0.7335, 0.2158], ["H", 0.2332, 0.0638, 0.2101], ["H", 0.8196, 0.9238, 0.2165], ["H", 0.6253, 0.7819, 0.9056], ["H", 0.2325, 0.3568, 0.8949], ["H", 0.3408, 0.9577, 0.8779], ["H", 0.1592, 0.8013, 0.8739]]}, "definitions": "The barrier for holes is the channel's valence edge less the insulator's, and that for electrons is the insulator's conduction edge less the channel's. By our own rule, the glass's valence edge passes over one filled level for every 20 anions, which in oxides usually puts it 0.2 to 0.7 eV under the highest, and with nitrogen can put it further. Its conduction edge passes over up to as many empty levels that are spread over fewer than ten atoms.", "run_times": ["r²SCAN and HSE06 on the channel in our DFT code, 2 runs (3 to 12 atoms): 17 to 235 s each on 16 vCPUs (AMD EPYC, Intel Xeon).", "melt, quench and vibrations of the glass with PET-MAD, 6 runs (114 atoms): 2,569 to 2,647 s each on 4 vCPUs (AMD EPYC).", "r²SCAN relaxation of the glass in our DFT code, 6 runs (114 atoms): 123 to 323 s each on 16 vCPUs (AMD EPYC, Intel Xeon).", "levels of the glass in our DFT code, once with HSE06 and twice with dielectric-dependent PBE0, 6 runs (114 atoms): 223 to 369 s each on 16 vCPUs (AMD EPYC, Intel Xeon).", "melt and quench of the film with PET-MAD, 16 runs (168 atoms): 1,228 to 3,355 s each on 4 vCPUs (AMD EPYC, Intel Xeon).", "relaxation of the sheet on the film with PET-MAD and D3, 16 runs (204 atoms): 530 to 1,029 s each on 4 vCPUs (AMD EPYC, Intel Xeon).", "r²SCAN+rVV10 relaxation of the stack in our DFT code, 16 runs (204 atoms): 97 to 325 s each on 16 vCPUs (AMD EPYC, Intel Xeon)."]}